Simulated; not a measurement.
{"formula": "ScRhPtCu", "space_group": "Pmmm", "property": "optical response and colour of a metal", "method": {"name": "r²SCAN", "program": "dft", "known_error": "In our tests on 21 metals, its reflectance near 633 nm missed the measured one by 4 percentage points in the median, but by 19 to 28 in copper, TiN and AuAl₂, and in an earlier test by 38 in VN."}, "notes": ["The spectrum is that of independent particles, without local fields or spin–orbit coupling. The free electrons' damping isn't calculated, but taken as 0.1 eV. The transitions between bands are smeared by 0.1 eV, and their lifetimes, which would smooth peaks and dips, are left out.", "A reflectance is a flat surface's at normal incidence, and the colour is that of its mirror reflection in daylight. They and ε are means over polarisations. The film is free-standing and has that mean ε, and the sunlight is AM1.5G. The sphere is far smaller than the wavelength, and a value for a range is a mean over photon energy.", "r²SCAN puts the filled d bands of Cu too high, so any transitions from them begin too low, in a true metal by some tenths of an eV.", "The lowest plasmon is taken as the first energy at which ε₁ rises through zero with an ε₂ under 2, or under 5 if that zero is sharp. The strongest peak of energy loss can lie far higher. Over 8 eV ε₁ often grazes zero, so the plasmon can be many eV wide, and another zero could have counted. Its energy hasn't been tested against measurement."], "values": {"unscreened_plasma_energy_of_free_electrons_eV": 4.65, "least_unscreened_plasma_energy_over_polarisations_eV": 3.88, "polarisation_of_plasmon_and_onset": "along c", "lowest_plasmon_eV": 11.47, "interband_onset_eV": null, "reflectance_percent": {"450 nm": 58, "550 nm": 57, "633 nm": 57, "650 nm": 58}, "permittivity_at_633_nm": {"ε1": 5.8, "ε2": 30}, "interband_ε2": {"0.5 eV": 46, "0.75 eV": 22, "1 eV": 23, "1.25 eV": 20, "1.5 eV": 19, "2 eV": 29, "3 eV": 20, "5 eV": 7.9}, "colour_CIELAB": {"L*": 80, "a*": 1, "b*": -1, "C*": 2}, "sunlight_absorbed_by_an_opaque_piece_percent": 42, "daylight_through_a_10_nm_film_percent": 15, "width_of_hyperbolic_range_eV": 0.0, "absorption_of_a_small_sphere_in_water_um2_per_um3": {"400 to 700 nm": 10, "700 to 1350 nm": 4.4}, "mean_interband_ε2_from_800_to_2500_nm": 24}, "structure": {"cell": {"a": 3.683, "b": 3.921, "c": 4.069}, "sites": [["Sc", "1a", 0, 0, 0], ["Rh", "1f", 0.5, 0.5, 0], ["Pt", "1d", 0.5, 0, 0.5], ["Cu", "1g", 0, 0.5, 0.5]], "relaxed_in": "r²SCAN", "starting_structure": "a calculated one from the Alexandria database"}, "ground_state": {"method": "r²SCAN", "program": "dft", "energy_above_hull_meV_per_atom": 0, "magnetic_order": "none"}, "notes_on_the_results": {"notes": ["The free electrons' plasma energy is 4.65 eV (3.9 along a, 4.9 along b and 5.0 along c). The plasmon is given for light polarised along c, where the crystal conducts best. That polarisation's ε₁ first rises through zero at 1.14 eV, but with an ε₂ of 24 that is too damped to count as a plasmon. The lowest zero that is sharp, or has little loss, is the plasmon at 11.47 eV.", "Up to 8 eV, the mean ε₂ of the transitions between bands has a local peak of 34 at 1.8 eV. For light polarised along c, the ε₂ of the transitions between bands is already over 1 at 0.3 eV, the lowest energy that is looked at, so no onset is given. A clear window, in which it stays under 1 just above the plasmon, is looked for only where the plasmon lies under 5 eV.", "At 633 nm, depending on the polarisation, it reflects 61% along a, 53% along b and 57% along c, a contrast of 8 points.", "Between 0.5 and 5 eV, a small sphere of it in water absorbs with its most prominent peak at 1.44 eV, where its cross-section for each volume is 5.1 μm² per μm³ and ε is 4.5 + 20i for the polarisation that absorbs most. By 5 eV that cross-section has risen further, to 65. The sphere's plasmon needs ε₁ near −3.5 and a small ε₂.", "From 2.24 eV to 2.89 eV, ε₁ is negative for one polarisation and positive for another, and that is the widest of several such stretches. But to count as hyperbolic it has to be larger in size than ε₂ in both, and no such range is 0.05 eV wide. Within that stretch it comes nearest at 2.64 eV, where ε is 0.05 + 27i along a, 3.8 + 24i along b and −4.0 + 24i along c."]}, "run_times": {"this_property": ["r²SCAN single point with independent-particle optics (4 atoms, 1,008 k-points, 34 empty bands, k·p interpolation between the k-points): 17 min on 4 vCPUs (AMD EPYC)."]}}